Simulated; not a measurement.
{"formula": "Rb3LaAc2S6", "space_group": "C2/m", "property": "electric field gradients and quadrupole couplings", "method": {"name": "r²SCAN+rVV10", "program": "dft", "known_error": "In our tests on 74 crystals, 83 quadrupole couplings of various elements lay typically 10% from the measured ones, and within 25% four times in five, though small ones can be far off."}, "notes": ["The gradients are for atoms at rest. Vzz is the tensor's principal value of largest size. A coupling is the size of eQVzz/h, for the isotope's tabulated quadrupole moment Q (Stone, IAEA, INDC(NDS)-0833, 2021). A site's number counts its element's sites in the structure's order.", "We haven't compared a gradient at Ac with measurement, so the known error doesn't cover it.", "The values leave out spin–orbit coupling.", "The remaining notes are on the crystal's structure and ground state.", "The gap in r²SCAN+rVV10 is typically 20 to 30% too narrow, by our tests."], "structure": {"cell": {"a": 19.814, "b": 4.389, "c": 9.153, "beta": 106.6}, "sites": [["Rb", "2a", 0, 0, 0], ["Rb", "4i", 0.3334, 0, 0.6662], ["La", "2c", 0, 0, 0.5], ["Ac", "4i", 0.3346, 0, 0.169], ["S", "4i", 0.1539, 0, 0.6028], ["S", "4i", 0.1759, 0, 0.0602], ["S", "4i", 0.4918, 0, 0.2822]], "relaxed_in": "r²SCAN+rVV10", "starting_structure": "a calculated one from the Alexandria database"}, "values": {"sites": {"Rb1": {"Vzz_1e21_V_per_m2": -3.54, "asymmetry": 0.4, "isotope": "87Rb", "quadrupole_coupling_size_MHz": 11.4, "highest_NQR_line_MHz": 5.86}, "Rb2": {"Vzz_1e21_V_per_m2": -3.79, "asymmetry": 0.2, "isotope": "87Rb", "quadrupole_coupling_size_MHz": 12.2, "highest_NQR_line_MHz": 6.15}, "La": {"Vzz_1e21_V_per_m2": 6.19, "asymmetry": 0.12, "Vzz_axis": "at 67° to its shortest bond (to S)", "isotope": "139La", "quadrupole_coupling_size_MHz": 30.8, "highest_NQR_line_MHz": 6.6}, "Ac": {"Vzz_1e21_V_per_m2": 15.2, "asymmetry": 0.13}, "S1": {"Vzz_1e21_V_per_m2": 0.63, "asymmetry": 0.8, "isotope": "33S", "quadrupole_coupling_size_MHz": 1.06, "highest_NQR_line_MHz": 0.582}, "S2": {"Vzz_1e21_V_per_m2": -0.25, "asymmetry": 0.73, "isotope": "33S", "quadrupole_coupling_size_MHz": 0.416, "highest_NQR_line_MHz": 0.225}, "S3": {"Vzz_1e21_V_per_m2": -0.72, "asymmetry": 0.16, "isotope": "33S", "quadrupole_coupling_size_MHz": 1.2, "highest_NQR_line_MHz": 0.605}}}, "ground_state": {"method": "r²SCAN+rVV10", "program": "dft", "energy_above_hull_meV_per_atom": 3, "magnetic_order": "none"}, "run_times": {"this_property": ["r²SCAN+rVV10 single point with electric field gradients (12 atoms, 108 k-points): 28 s on 16 vCPUs (AMD EPYC)."]}}